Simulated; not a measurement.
{"formula": "Cs2Pt3O8", "space_group": "C2/m", "property": "a calculation that gave no result", "of": {"calculation": "the phonons' Boltzmann equation", "settings": {"functional": "r2SCAN", "temperature": 300, "grain": 100}}, "method": {"name": "the phonons' Boltzmann equation, for the crystal as relaxed in r²SCAN", "program": "dft"}, "notes": ["The remaining notes are on the crystal's structure and ground state.", "Without a U, r²SCAN can turn an insulating oxide or halide with moments into a metal.", "r²SCAN can give a metal moments that are too large, or that the real one lacks, and can choose the wrong order."], "caution": "The crystal's structure or ground state is in some doubt; see the notes after the results.", "structure": {"cell": {"a": 14.183, "b": 6.243, "c": 5.319, "beta": 107.57}, "sites": [["Cs", "4i", 0.2711, 0, 0.8126], ["Pt", "2a", 0, 0, 0], ["Pt", "4h", 0, 0.2554, 0.5], ["O", "4i", 0.074, 0, 0.3944], ["O", "4i", 0.4209, 0, 0.5535], ["O", "8j", 0.0751, 0.2224, 0.8772]], "relaxed_in": "r²SCAN", "starting_structure": "a calculated one from the Alexandria database"}, "ground_state": {"method": "r²SCAN", "program": "dft", "energy_above_hull_meV_per_atom": 0, "magnetic_order": "antiferromagnetic", "kind_of_order_is_decided_in_this_method": false}, "notes_on_the_results": {"notes": ["The conductivity isn't settled, since in 1 of the first 2 pairs of displaced supercells the electrons settled with other magnetic moments than the crystal's at rest. The supercells have other k-points and another smearing than the ground state, which can change a metal's moments too.", "The remaining notes are on the crystal's structure and ground state.", "The magnetic order is undecided, since the lowest states are too close to rank with confidence."]}, "run_times": {"this_calculation": ["Drawing of randomly displaced supercells: 2 s on 4 vCPUs (AMD EPYC).", "r²SCAN single point, 4 runs (spin-polarised): from 74 s (78 atoms, 12 k-points) to 2.6 min (130 atoms, 8 k-points) on 16 vCPUs (Intel Xeon), summing to 7.1 min.", "Together these used 1.9 vCPU-hours."]}}